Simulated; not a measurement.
{"formula": "La2InSn9", "space_group": "P4/mmm", "property": "optical response and colour of a metal", "method": {"name": "r²SCAN", "program": "dft", "known_error": "In our tests on 21 metals, its reflectance near 633 nm missed the measured one by 4 percentage points in the median, but by 19 to 28 in copper, TiN and AuAl₂, and in an earlier test by 38 in VN."}, "notes": ["The spectrum is that of independent particles, without local fields or spin–orbit coupling. The free electrons' damping isn't calculated, but taken as 0.1 eV. The transitions between bands are smeared by 0.1 eV, and their lifetimes, which would smooth peaks and dips, are left out.", "A reflectance is a flat surface's at normal incidence, and the colour is that of its mirror reflection in daylight. They and ε are means over polarisations. The film is free-standing and has that mean ε, and the sunlight is AM1.5G. The sphere is far smaller than the wavelength, and a value for a range is a mean over photon energy.", "r²SCAN misplaces the f levels of La, so the transitions from or to them are unreliable.", "The lowest plasmon is taken as the first energy at which ε₁ rises through zero with an ε₂ under 2, or under 5 if that zero is sharp. The strongest peak of energy loss can lie far higher. Over 8 eV ε₁ often grazes zero, so the plasmon can be many eV wide, and another zero could have counted. Its energy hasn't been tested against measurement.", "The remaining notes are on the crystal's structure and ground state.", "r²SCAN puts grey tin, the reference for Sn, about 0.1 eV per atom too far below white tin, the metal (against the real difference in Mehl et al., arXiv:2010.07168). So a metal's formation energy can be about 0.1 eV too high for each Sn atom, as our fit to measured intermetallics also finds, with a wide scatter. That changes its energy above the hull only where elemental Sn is a competing phase."], "values": {"unscreened_plasma_energy_of_free_electrons_eV": 4.49, "least_unscreened_plasma_energy_over_polarisations_eV": 4.35, "polarisation_of_plasmon_and_onset": "none, as they are those of the mean ε", "lowest_plasmon_eV": 13.22, "interband_onset_eV": null, "reflectance_percent": {"450 nm": 74, "550 nm": 78, "633 nm": 78, "650 nm": 78}, "permittivity_at_633_nm": {"ε1": -25, "ε2": 24}, "interband_ε2": {"0.5 eV": 206, "0.75 eV": 140, "1 eV": 103, "1.25 eV": 63, "1.5 eV": 39, "2 eV": 23, "3 eV": 12, "5 eV": 4.2}, "plasmonic_quality_−ε1/ε2_at_633_nm": 1.0, "colour_CIELAB": {"L*": 90, "a*": 0, "b*": 3, "C*": 3}, "sunlight_absorbed_by_an_opaque_piece_percent": 20, "daylight_through_a_10_nm_film_percent": 16, "width_of_hyperbolic_range_eV": 0.0, "absorption_of_a_small_sphere_in_water_um2_per_um3": {"400 to 700 nm": 9.6, "700 to 1350 nm": 1.6}, "mean_interband_ε2_from_800_to_2500_nm": 103}, "structure": {"cell": {"a": 4.763, "c": 14.566}, "sites": [["La", "2g", 0, 0, 0.3387], ["In", "1a", 0, 0, 0], ["Sn", "1c", 0.5, 0.5, 0], ["Sn", "2e", 0, 0.5, 0.5], ["Sn", "2h", 0.5, 0.5, 0.3302], ["Sn", "4i", 0, 0.5, 0.1622]], "relaxed_in": "r²SCAN", "starting_structure": "a calculated one from the Alexandria database"}, "ground_state": {"method": "r²SCAN", "program": "dft", "energy_above_hull_meV_per_atom": 92, "magnetic_order": "none"}, "notes_on_the_results": {"notes": ["The free electrons' plasma energy is 4.49 eV (4.6 across c and 4.3 along c). With the transitions between bands, the lowest plasmon lies at 13.22 eV, where the mean ε₁ rises through zero and ε₂, with the free electrons' part, is 0.21.", "The mean ε₂ of the transitions between bands is already over 1 at 0.3 eV, the lowest energy that is looked at, so no onset is given. A clear window, in which it stays under 1 just above the plasmon, is looked for only where the plasmon lies under 5 eV.", "The absorption of a small sphere of it in water has no strong, clear peak between 0.5 and 5 eV, but rises to 94 μm² per μm³ by 5 eV. The sphere's plasmon needs ε₁ near −3.5 and a small ε₂."]}, "run_times": {"this_property": ["r²SCAN single point with independent-particle optics (12 atoms, 243 k-points, 197 bands, k·p interpolation between the k-points): 3.6 min on 4 vCPUs (Intel Xeon)."]}}